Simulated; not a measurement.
{"series": "Ni(PF3)3*, on the clean faces of conductors", "what_changes": "the face", "about": "These values are gathered from the members' own records, and the series may have further members that aren't given here. A pair of members is compared in the methods that have both. The methods disagree on it if two put it in opposite orders, each by more than any stated margin, and it's otherwise too close to tell if one is within that margin. Signs are counted likewise. A percentage is null where the mean size is within the margin. Agreement between methods doesn't show that they're right.", "quantities": [{"quantity": "the energy of Ni(solid) + 9 HF(g) + 3 PH3(g) → Ni(PF3)3* + 9 H2(g), in eV", "methods_and_checks": ["Plane-wave PAW DFT. rev-vdW-DF2 made the structures and vibrations, from starts that learned potentials proposed, and r²SCAN+rVV10, optB88-vdW and RPBE are single points on those structures. optB88-vdW is close kin to rev-vdW-DF2, so their agreement shows little, and RPBE has no dispersion, so it binds large fragments too weakly. A star marks what is adsorbed. Each fragment is alone in its cell on a clean face, where a film that grows is crowded and rough. Energies are electronic, with no zero-point energy unless they say so. Against 9 binding energies of H, O and small molecules on Ru, Rh and Ir, derived from measurements, the mean absolute error was 0.33 eV (29% of the mean size) in rev-vdW-DF2, 0.49 (43%) in r²SCAN+rVV10, 0.33 (29%) in optB88-vdW and 0.29 (25%) in RPBE. In rev-vdW-DF2, all of them were too strong. RPBE's error is mostly that of NH₃ and two alkanes, which it binds too weakly or not at all. In rev-vdW-DF2, 7 differences between them of over 0.2 eV (0.61 on average) were 25% off, and 100% had the right sign. So rev-vdW-DF2 missed our pass mark (0.2 eV and 25%, with differences under 50% off and 85% right in sign). Trends between faces are barely tested. No measured case had a halogen, a precursor or a large ligand, or was on Mo or a compound. In all 26 whole reactions that were checked against tabulated enthalpies (of metal halides, carbonyls and RuO₄), all four methods put the way from the gaseous precursor to the film too far uphill, by a mean 1.6 to 1.9 eV a molecule (47% to 57% of the mean size). Their spread doesn't show this error, and how it's shared among the steps is unknown."], "members": [{"member": "NiAl(100)", "note": "In DFT 1 of its 4 starts didn't stay whole, and the lowest of those became Ni(PF2)2(PF3)* + 2 F*, so this minimum may be a high and short-lived one, whose energy is no guide to how strongly the face binds it.", "rev-vdW-DF2": -7.36, "r²SCAN+rVV10": -8.15, "optB88-vdW": -7.89}, {"member": "NiAl(110)", "rev-vdW-DF2": -6.72, "r²SCAN+rVV10": -7.45, "optB88-vdW": -7.22}, {"member": "NiSi(010)", "note": "It moves distant atoms of the slab by up to 0.45 Å, so its energy may include a change of the face itself. ", "rev-vdW-DF2": -7.06, "r²SCAN+rVV10": -7.83, "optB88-vdW": -7.47}, {"member": "NiSi(111)", "rev-vdW-DF2": -6.97, "r²SCAN+rVV10": -7.7, "optB88-vdW": -7.49}, {"member": "NiSi₂(111)", "rev-vdW-DF2": -6.42, "r²SCAN+rVV10": -7.07, "optB88-vdW": -6.94}, {"member": "Ni₂Al₃(10-11)", "note": "In DFT 1 of its 4 starts didn't stay whole, and the lowest of those became Ni(PF3)2* + PF3*, so this minimum may be a high and short-lived one, whose energy is no guide to how strongly the face binds it.", "rev-vdW-DF2": -7.16, "r²SCAN+rVV10": -7.79, "optB88-vdW": -7.68}]}]}